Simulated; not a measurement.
{"formula": "YScO3", "space_group": "P6_3cm", "property": "point defect", "of": {"defect": "N on O's site", "site": ["O", "4b", "1/3", "2/3", 0.2532]}, "method": {"name": "r²SCAN supercell at one k-point, searched from several starting structures in PBEsol, relaxed in VASP, given its energies by single points in our DFT code, corrected for its size, and set against HSE06's band edges", "program": "VASP 6.6.1 for the supercells' structures, with our DFT code for their energies, our DFT code for the band edges and the permittivity, and pydefect 0.10.1 for the correction", "known_error": "Twenty-four acceptors' levels were 0.26 eV from measured ones on average, and mostly too deep; formation energies were 0.5 eV off for Schottky and Frenkel pairs, nearly all in halides, and a like calculation of neutral oxygen vacancies was 0.8 eV off. All those tests but the oxygen vacancies' had VASP's energies for the supercells, and not our DFT code's. The cells weren't relaxed again in our DFT code, which would usually change the energies only slightly. A capture's relaxation and emission peak are more sensitive to that."}, "notes": ["The remaining notes are on the crystal's structure and ground state.", "The gap in r²SCAN is typically 20 to 30% too narrow, by our tests."], "caution": "Some of these results are doubtful; see the notes after them.", "values": {"host_band_gap_eV": 4.88, "stable_charges": null, "transition_levels": [{"charges": "+3/+2", "above_valence_band_eV": null, "below_conduction_band_eV": null}, {"charges": "+2/+1", "above_valence_band_eV": null, "below_conduction_band_eV": null}, {"charges": "+1/0", "above_valence_band_eV": null, "below_conduction_band_eV": null}, {"charges": "0/-1", "above_valence_band_eV": 2.06, "below_conduction_band_eV": 2.82}], "formation_energy_with_fermi_level_at_valence_band_top_eV": {"+3": null, "+2": null, "+1": null, "0": 1.93, "-1": 3.98}, "formation_energy_with_fermi_level_in_mid_gap_eV": 1.54, "growth_for_these_energies": {"favours_the_defect": "most", "chemical_potentials_from_elements_at_0_K_eV": {"N": -1.03, "O": -4.21}, "in_equilibrium_with": ["the phases into which the crystal would decompose, in its place", "N₂ gas at 1000 K and 1 bar", "solid Sc₂O₃ from the Materials Project", "solid ScN from the Materials Project"]}, "unpaired_electrons": {"+3": null, "+2": null, "+1": 0, "0": 1, "-1": 0}, "capture_of_a_carrier": {"charge_before": 0, "captures": "electron", "zero_phonon_line_eV": 2.82, "relaxation_energy_eV": 1.27, "mean_phonon_energy_meV": 55, "huang_rhys_factor": null, "classical_barrier_to_nonradiative_capture_eV": null, "emission_peak_if_radiative_eV": 1.54, "emission_width_at_300_K_eV": 0.7}}, "structure": {"cell": {"a": 6.168, "c": 12.178}, "sites": [["Y", "2a", 0, 0, 0], ["Y", "4b", "1/3", "2/3", 0.0382], ["Sc", "6c", 0.3337, 0, 0.2726], ["O", "2a", 0, 0, 0.2979], ["O", "4b", "1/3", "2/3", 0.2532], ["O", "6c", 0.3081, 0, 0.105], ["O", "6c", 0.3588, 0, 0.4392]], "relaxed_in": "r²SCAN", "starting_structure": "a calculated one from the Materials Project"}, "ground_state": {"method": "r²SCAN", "program": "our DFT code", "energy_above_hull_meV_per_atom": 24, "magnetic_order": "none"}, "notes_on_the_results": {"notes": ["Charges from +3 to −1 were calculated, in a supercell of 90 atoms whose images lie 10.7 Å apart. There, at one mean-value k-point, away from Γ, VASP relaxed 22 defect structures with PBEsol, and then, with r²SCAN, the best at each charge that the defect held. A relaxation stops, often at its first step in the second functional, once it is predicted to gain under 4 meV more in the first or 8 meV in the second, and that gain is counted. One that runs out of steps may have up to 50 meV left. The size correction (after Kumagai and Oba) uses a static permittivity of 13.2 to 19.0 by axis. Of three sites it is on the one that is lowest at a charge of −1, by 0.02 and 0.85 eV in PBEsol. Its other charges were started only there, and on another site its levels may differ. Of the four sites that O has, only three were calculated.", "Aligned by the mean electrostatic potential, HSE06's valence-band top lies 0.72 eV below r²SCAN's, and its conduction-band bottom 0.50 eV above r²SCAN's, whose gap is 3.66 eV with the supercell's settings. Unless it is said below, a deep level stays put while those edges move, so its depth changes by that edge's shift.", "The formation energies and levels are from single points in our DFT code with r²SCAN, at the same k-point, on the structures that VASP relaxed: the perfect cell's and the defect's at charges of +3, +2, +1, 0 and −1. The elements' energies are our DFT code's too, as the chemical potentials are. The structures, the spins, the orbitals that decide which states count and the relaxation that follows a capture are VASP's. So are r²SCAN's own gap and band edges above, and the energy by which the perfect crystal traps a carrier, which therefore compares only roughly with the energies here.", "At a charge of −1, it has 3 Sc at 2.05 Å and 1 Y at 2.49 Å, where O had 3 Sc at 2.07 Å and 1 Y at 2.62 Å. At a charge of 0, with one unpaired electron and 63% of the atoms' spin on one N, it has 3 Sc at 2.12 Å, where O had 3 Sc at 2.07 Å and 1 Y at 2.62 Å (of which 1 Y is now 2.88 Å away). At a charge of +2, with one unpaired electron and 83% of the atoms' spin on one N and one O, it has 1 O at 1.37 Å and 1 Sc at 2.10 Å, where O had 3 Sc at 2.07 Å and 1 Y at 2.62 Å (of which 1 Y is now 3.13 Å away and 2 Sc are now 2.27 Å away), and lies 0.3 Å off the site, and one O atom has moved 1.3 Å towards the defect's site. At a charge of +3, it has 2 O at 1.42 to 1.49 Å and 1 Sc at 2.09 Å, where O had 3 Sc at 2.07 Å and 1 Y at 2.62 Å (of which 1 Y is now 2.85 Å away and 2 Sc are now 2.29 to 2.48 Å away), and lies 0.5 Å off the site, and one O atom has moved 1.7 Å towards the defect's site.", "These energies put the crystal 24 meV per atom above its competing phases of other formulas, which is within the functional's error, so it is taken as level with them, which narrows the chemical potentials' range or fixes them.", "At a charge of 0 the defect can capture an electron from the conduction-band bottom, which frees 2.82 eV. The atoms then move, by 2.6 amu^½ Å in mass-weighted distance, and give 1.27 eV to phonons, so the emission peaks at 1.54 eV. Of that relaxation, 0.33 eV is the correction for the cell's size, mostly for the ions' polarisation beyond it. The motion and its forces are only those within the cell. By the forces that set off that motion, the phonons' mean energy is 55 meV. That makes the band 0.63 eV wide at half its height in the cold, and 0.70 eV at 300 K. The classical barrier to capture and the Huang–Rhys factor are too sensitive to the small forces that were left on the initial structure to be given. Any error in HSE06's gap passes into these energies. Stiff modes rule the phonons' mean energy, so a Huang–Rhys factor made from it would be a lower bound. The electron is taken from its band's edge, though by this method it first traps itself in this crystal, by perhaps 0.29 eV, which would lower the zero-phonon line by as much. In our tests in GaN, this method's emission peaks were 0.15 to 0.9 eV too low.", "The closed shell at a charge of +1 came out unstable beside a stable open one, from whose structure it wasn't started. So a lower form or spin of it may have been missed, and its energy and levels aren't settled.", "These numbers aren't settled, and are only for information. With the Fermi level at the valence-band top, the formation energy came out at 0.89 eV at a charge of +1.", "N₂ and O₂ are taken as no richer than at 1000 K and 1 bar, and all else is at 0 K. With the Fermi level near enough to the valence-band top, or less than 0.89 eV below the conduction-band bottom, its energy is below zero, so it would form until it had pushed the Fermi level back.", "Its structure at a charge of +1 isn't described here, and may differ by bonds that are broken or made. Only the nearest neighbours are listed, so longer bonds may be left out. HSE06 often makes so wide a gap too narrow, by a few tenths of an eV or, in the widest, by over 2 eV, so levels may lie further from one edge or both than is given, and one just inside the true gap may be missed. The edges' error also passes into the formation energies of charged states, and of those with a shallow or localised carrier.", "With two or more holes, this defect may have a lower structure than the search found, since the atoms around it can then bond or move in more ways than were tried. So the values that this is likeliest to change aren't given, and the others are for the structures that were found.", "The remaining notes are on the crystal's structure and ground state.", "Another structure of this formula, one from the Materials Project in space group Pnma, lies 9 meV per atom below the crystal."]}, "run_times": {"this_property": ["Our DFT code, r²SCAN single point (30 atoms, 32 k-points): 16 s on 4 vCPUs (AMD EPYC).", "Our DFT code, HSE06 single point with band energies (30 atoms, 18 k-points, bands at 1 k-point): 80 s on 16 vCPUs (AMD EPYC).", "Our DFT code, r²SCAN single point with band energies (30 atoms, 75 k-points, bands at 4 k-points): 20 s on 4 vCPUs (AMD EPYC).", "Our DFT code, r²SCAN DFPT Γ-point phonons, permittivity and Born charges with their ground state (30 atoms, 32 k-points, further k-points of its own for the field's response): 98 s on 16 vCPUs (AMD EPYC).", "pydefect, finite-size charge corrections, 25 runs: 2 to 3 s each on 4 vCPUs (AMD EPYC), summing to 65 s.", "Our DFT code, r²SCAN single point, 6 runs (90 atoms, 1 k-point): from 29 s to 57 s (spin-polarised, charged cell) on 4 vCPUs (Intel Xeon), summing to 3.8 min.", "Its runs, timed or not, include those on the perfect crystal, and any on an element, but not those behind its hull of competing phases."]}}